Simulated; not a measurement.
{"title": "Cl* + H* → HCl(g), at an atom of a step's edge and a top atom bonded to it (Si–Cl and C–H) on otherwise H-covered 4H-SiC(000-1) with bilayer steps", "sort": "recombinative desorption", "process": "epitaxy on 4H-SiC from the vapour, or its doping, pretreatment or contamination", "equation": "Cl* + H* → HCl(g)", "surface": "H-covered 4H-SiC(000-1) with bilayer steps: the face that ends in C, with a strip of the top bilayer, four zigzag chains wide, that runs along ⟨11-20⟩ and repeats every eight. The slab is two atomic layers thinner between the strips. The site is at the edge that ends in atoms with one dangling bond each. At the other edge, a top atom of Si is bonded to the lower terrace, and one of C bears two H. The terraces are far narrower than an off-axis wafer's, and only one of the polytype's two sorts of bilayer is on top. Each dangling bond bears H, except at the reacting site. The site is an atom of a step's edge and a top atom bonded to it (Si and C), of which the first bears Cl and the second H. In the equation, * marks a group on the surface.", "series": [{"series": "recombinative desorption, as the site changes (reaction: Cl* + H* → HCl(g); crystal: 4H-SiC; face: (000-1) with bilayer steps; cover of the other sites: H)", "what_changes": "the site", "here": "at an atom of a step's edge and a top atom bonded to it (Si–Cl and C–H)"}, {"series": "recombinative desorption, as the reaction changes (crystal: 4H-SiC; face: (000-1) with bilayer steps; cover of the other sites: H; site: an atom of a step's edge and a top atom bonded to it)", "what_changes": "the reaction", "here": "Cl* + H* → HCl(g), at an atom of a step's edge and a top atom bonded to it (Si–Cl and C–H)"}, {"series": "recombinative desorption, as the face changes (reaction: Cl* + H* → HCl(g); crystal: 4H-SiC; cover of the other sites: H; site: an atom of a step's edge and a top atom bonded to it)", "what_changes": "the face", "here": "(000-1) with bilayer steps, at an atom of a step's edge and a top atom bonded to it (Si–Cl and C–H)"}], "method": {"slab": "The slab has 6 atomic layers, and was built at the bulk's r²SCAN+rVV10 lattice constants. Its lowest two layers are held, as is the underside's ending of H. The top's reconstruction and cover were chosen, and weren't tested against others. For this record DFT relaxed all but the 96 held atoms of the slab's 232 (Si₈₀C₈₀H₇₁Cl), in a periodic cell of 12.30 by 21.30 Å at 90° (2.62 nm²) that is 22.5 Å high.", "dft": "Plane-wave PAW DFT in our DFT code, with a cutoff of 510 eV (around which the plane waves fade out), the single k-point (0.25, 0.25), Gaussian smearing of 0.02 eV and a dipole correction. Each gas is one molecule in a box, at the same cutoff. Structures were converged on r²SCAN+rVV10's own forces, to 0.03 eV/Å unless a doubt says otherwise, by our optimiser, in which a learned potential only chooses the next point. Each energy is then a single point with a search for lower electronic states, magnetic ones included. The values in HSE06-D3(BJ), rev-vdW-DF2, RPBE and ωB97M-V are such single points on r²SCAN+rVV10's structures, and not those methods' own minima or saddles. RPBE has no dispersion term, so can put a state that dispersion binds, as it does a large adsorbed molecule, far too high.", "search": "Paths were searched with the potential PET-MAD (PET-MAD-S 1.6, learned from r²SCAN without spin), with D3(BJ) added. From 3 choices of reacting atoms it relaxed 95 poses with the bonds half made, tried to climb from 3 of them to saddles, and drove the bonds from 10 other starts, and found 12 paths, repeats included. 3 of the lowest paths were then tried in DFT. The record gives one that runs downhill from the gas if there is one, and otherwise the lowest, preferring those without side reactions. Each saddle has a negative curvature in DFT, and was followed down on both sides. A lower path, or another reaction altogether, may exist.", "zero_point_terms": "They are harmonic, from the vibrations of 10 atoms at and around the reacting bonds, with all the others held. Each is for r²SCAN+rVV10's own states, and needn't suit a method whose value is between others."}, "known_errors": ["This sort of step missed our check against measurements. Against 6 measured barriers to the desorption of H₂ from Si, Ge and diamond, and of HCl and HBr from Ge, with zero-point terms added and the lowest of our mechanisms for each, r²SCAN+rVV10 was off by 0.33 eV on average (15% of their mean size), and too high in 4. On the same structures the error was 0.34 eV (15%) in HSE06-D3(BJ), 0.43 eV (19%) in rev-vdW-DF2, 0.49 eV (21%) in RPBE. Of 8 differences over 0.3 eV between those cases, r²SCAN+rVV10 had the right sign in 8, and was off by 0.63 eV (39%) on average. Most of the references rest on desorption peaks with an assumed prefactor, and are uncertain by about 15%. The largest misses, on diamond, are each for one mechanism. ", "In 94 random steps of this kind, a second search with two to four times the tries found a path more than 0.1 eV lower, or one with no barrier, in 6, where barriers averaged 1.0 eV. Six slower ones hadn't ended, and neither search can find a mechanism that wasn't among its routes.", "On our structures, mostly of non-metals, VASP's single points repeated 133 of r²SCAN+rVV10's barriers to 0.008 eV on average (1% of their mean size), and 159 reaction energies to 0.012 eV (1%). A finer k-mesh moved such values by under 0.01 eV on average (under 1%), and by 0.17 eV at most.", "Energies are electronic ones, extrapolated to no smearing, with no zero-point, thermal or entropy terms and no spin–orbit coupling. They hold for this slab and coverage, and the slab's size wasn't varied for this case."], "doubts": ["Some of these results are doubtful; see the notes after them."], "reacting_bonds": {"site_and_mechanism": "the two groups join and leave", "bonds_to_form": ["Cl232–H231"], "bonds_to_break": ["C2–H231"], "pairs_that_the_search_drew_together": ["C2–Cl232"], "bonds_free_to_break_or_stay": ["Si19–Cl232"]}, "outcome": "One saddle was found on the path. The path's largest rise is from the surface before the step to the products apart.", "values": [{"quantity": "barrier", "definition": "The energy of the saddle less that of the surface before the step.", "eV": {"r²SCAN+rVV10": 3.7, "HSE06-D3(BJ)": 3.74, "rev-vdW-DF2": 3.51, "RPBE": 3.34, "ωB97M-V": 3.75}, "agreement": "The slab's 4 methods with dispersion span 0.24 eV, or 6% of r²SCAN+rVV10's value.", "zero_point_term_to_add_eV": {"r²SCAN+rVV10": -0.14}}, {"quantity": "reverse barrier", "definition": "The energy of the saddle less that of the path's end.", "eV": {"r²SCAN+rVV10": 0.1, "HSE06-D3(BJ)": 0.1, "rev-vdW-DF2": 0.09, "RPBE": 0.02, "ωB97M-V": 0.04}, "agreement": "The slab's 4 methods with dispersion span 0.06 eV.", "zero_point_term_to_add_eV": {"r²SCAN+rVV10": -0.03}}, {"quantity": "largest rise", "definition": "Each method's own largest rise from one state to a later one, between the reactants and the products, among the states that it calculated. In r²SCAN+rVV10 it's from the surface before the step to the products apart.", "eV": {"r²SCAN+rVV10": 3.96, "HSE06-D3(BJ)": 4.04, "rev-vdW-DF2": 3.74, "RPBE": 3.34, "ωB97M-V": 4.06}, "agreement": "The slab's 4 methods with dispersion span 0.32 eV, or 8% of r²SCAN+rVV10's value.", "zero_point_term_to_add_eV": {"r²SCAN+rVV10": -0.16}}, {"quantity": "reaction energy", "definition": "The energy of the products apart less that of the surface before the step. It's negative where the step releases energy. The surface after is the lowest of 2 relaxed forms.", "eV": {"r²SCAN+rVV10": 3.96, "HSE06-D3(BJ)": 4.04, "rev-vdW-DF2": 3.74, "RPBE": 3.19, "ωB97M-V": 4.06}, "agreement": "The slab's 4 methods with dispersion agree on the sign, and span 0.32 eV, or 8% of r²SCAN+rVV10's value. RPBE, without dispersion, has the same sign as r²SCAN+rVV10.", "zero_point_term_to_add_eV": {"r²SCAN+rVV10": -0.16}}, {"quantity": "reaction energy before anything leaves", "definition": "The energy of the path's end less that of the surface before the step.", "eV": {"r²SCAN+rVV10": 3.61, "HSE06-D3(BJ)": 3.64, "rev-vdW-DF2": 3.42, "RPBE": 3.32, "ωB97M-V": 3.71}, "agreement": "The slab's 4 methods with dispersion agree on the sign, and span 0.29 eV, or 8% of r²SCAN+rVV10's value. RPBE, without dispersion, has the same sign as r²SCAN+rVV10.", "zero_point_term_to_add_eV": {"r²SCAN+rVV10": -0.11}}, {"quantity": "desorption energy of what leaves", "definition": "The energy of the products apart less that of the path's end. It includes the surface's relaxation afterwards, and no barrier to it was searched for.", "eV": {"r²SCAN+rVV10": 0.35, "HSE06-D3(BJ)": 0.4, "rev-vdW-DF2": 0.32, "RPBE": -0.13, "ωB97M-V": 0.35}, "agreement": "The slab's 4 methods with dispersion agree on the sign, and span 0.08 eV, or 23% of r²SCAN+rVV10's value. RPBE, without dispersion, has the opposite sign to r²SCAN+rVV10.", "zero_point_term_to_add_eV": {"r²SCAN+rVV10": -0.05}}], "rate_constants": {"about": "log₁₀ of rates in s⁻¹ over one saddle at one site, by harmonic transition-state theory. Each takes its method's energies, and r²SCAN+rVV10's quantum vibrations of the atoms that the zero-point terms cover, with those under 50 cm⁻¹ raised to that. The spread is that of the methods with dispersion. It isn't the whole error, since tunnelling, other paths, anharmonic motion and the other atoms' entropy are left out. None is given where a barrier is too low for the theory, or from a molecule that the method binds by under 3kT. They haven't been checked against measurements, and aren't rates of growth or etching.", "tables": [{"of": "From the surface before the step over the saddle. The products lie above this saddle, so the whole step can be far slower.", "rates": [{"celsius": 1100, "log10_per_second": {"r²SCAN+rVV10": 2.0, "HSE06-D3(BJ)": 1.8, "rev-vdW-DF2": 2.7, "RPBE": 3.3, "ωB97M-V": 1.8}, "spread_in_decades": 0.9}, {"celsius": 1350, "log10_per_second": {"r²SCAN+rVV10": 4.0, "HSE06-D3(BJ)": 3.9, "rev-vdW-DF2": 4.6, "RPBE": 5.2, "ωB97M-V": 3.9}, "spread_in_decades": 0.7}, {"celsius": 1600, "log10_per_second": {"r²SCAN+rVV10": 5.6, "HSE06-D3(BJ)": 5.5, "rev-vdW-DF2": 6.1, "RPBE": 6.5, "ωB97M-V": 5.4}, "spread_in_decades": 0.7}]}]}, "states": {"about": "All of these are r²SCAN+rVV10's, unless a key names another method. An atom's number is its place in the cell, and a bonded neighbour is any atom within about 1.3 times the sum of the covalent radii, which at a saddle can be a mere contact. Energies count from the surface before the step, with any arriving gas far away. An imaginary wavenumber is from DFT's curvature along a direction that the optimiser's model gave, so its size is a lower limit. Stiff vibrations are the harmonic ones above 1300 cm⁻¹, of the atoms around the reacting bonds alone. A slab's gap and edges are those of the whole thin slab at its k-points, surface states and underside included, so they aren't the material's own. Those points omit Γ, so they can overstate even the slab's gap, and serve only to compare states. Where a molecule has no bound empty level, its LUMO is a state of its box. The dipole is the whole cell's, and is positive where its positive end is on top.", "in_order": [{"state": "the surface before the step", "is": "a minimum", "energy_eV": 0.0, "lengths_Å": {"Cl232–H231": 3.17, "C2–H231": 1.1, "C2–Cl232": 3.13, "Si19–Cl232": 2.12}, "stiff_vibrations_per_cm": [2160, 3014, 3014], "bonded_neighbours_Å": {"C2": "H231 1.10, Si19 1.85, Si18 1.87, Si22 1.88", "Si19": "C3 1.85, C2 1.85, C47 1.88, Cl232 2.12", "H231": "C2 1.10", "Cl232": "Si19 2.12"}, "bader_charges_e": {"C2": -2.2, "Si19": 2.91, "H231": 0.02, "Cl232": -0.8}, "gap_eV": {"r²SCAN+rVV10": 3.29, "HSE06-D3(BJ)": 3.89}, "band_edges_from_the_vacuum_eV": {"r²SCAN+rVV10": {"highest_filled": -4.63, "lowest_empty": -1.34}, "HSE06-D3(BJ)": {"highest_filled": -5.03, "lowest_empty": -1.14}}, "dipole_e_Å": 2.36}, {"state": "the path's start", "is": "a minimum", "energy_eV": 0.0, "lengths_Å": {"Cl232–H231": 3.18, "C2–H231": 1.1, "C2–Cl232": 3.14, "Si19–Cl232": 2.12}}, {"state": "the saddle", "is": "a saddle", "energy_eV": 3.7, "lengths_Å": {"Cl232–H231": 1.28, "C2–H231": 3.77, "C2–Cl232": 3.68, "Si19–Cl232": 3.08}, "angles_deg": {"C2–H231–Cl232": 76, "Si19–Cl232–H231": 82}, "imaginary_wavenumber_per_cm": 177, "stiff_vibrations_per_cm": [2116, 2939, 3031], "bonded_neighbours_Å": {"C2": "Si19 1.74, Si18 1.82, Si22 1.84", "Si19": "C2 1.74, C3 1.83, C47 1.84", "H231": "Cl232 1.28", "Cl232": "H231 1.28"}, "bader_charges_e": {"C2": -2.79, "Si19": 2.74, "H231": 0.31, "Cl232": -0.29}, "gap_eV": {"r²SCAN+rVV10": 2.4, "HSE06-D3(BJ)": 3.04}, "dipole_e_Å": 2.46}, {"state": "the path's end", "is": "a minimum", "energy_eV": 3.61, "lengths_Å": {"Cl232–H231": 1.31, "C2–H231": 4.2, "C2–Cl232": 3.59, "Si19–Cl232": 2.82}, "stiff_vibrations_per_cm": [2104, 2463, 3037], "bonded_neighbours_Å": {"C2": "Si19 1.74, Si18 1.82, Si22 1.84", "Si19": "C2 1.74, C3 1.83, C47 1.85", "H231": "Cl232 1.31", "Cl232": "H231 1.31"}, "bader_charges_e": {"C2": -2.8, "Si19": 2.75, "H231": 0.34, "Cl232": -0.35}, "gap_eV": {"r²SCAN+rVV10": 2.51, "HSE06-D3(BJ)": 3.14}, "dipole_e_Å": 2.31}, {"state": "the surface after the step", "is": "a minimum", "stiff_vibrations_per_cm": [2123, 3046], "bonded_neighbours_Å": {"C2": "Si19 1.74, Si18 1.82, Si22 1.85", "Si19": "C2 1.74, C3 1.83, C47 1.83"}, "bader_charges_e": {"C2": -2.78, "Si19": 2.72}, "gap_eV": {"r²SCAN+rVV10": 2.13, "HSE06-D3(BJ)": 2.8}, "band_edges_from_the_vacuum_eV": {"r²SCAN+rVV10": {"highest_filled": -4.41, "lowest_empty": -2.28}, "HSE06-D3(BJ)": {"highest_filled": -4.8, "lowest_empty": -2.0}}, "dipole_e_Å": 2.28}, {"state": "the leaving gas", "is": "a molecule of HCl", "lengths_Å": {"Cl232–H231": 1.28}, "stiff_vibrations_per_cm": [2973], "bonded_neighbours_Å": {"H231": "Cl232 1.28", "Cl232": "H231 1.28"}, "bader_charges_e": {"H231": 0.29, "Cl232": -0.29}, "homo_lumo_gap_eV": {"r²SCAN+rVV10": 7.77, "HSE06-D3(BJ)": 8.29}}]}, "structures": {"about": "Positions in Å of the reacting groups and the atoms that hold them, with the vacuum along +z. The slab is periodic in its plane, so two bonded atoms may be printed a cell apart. The minima and saddles are r²SCAN+rVV10's.", "the path's start": "C2 4.60 9.75 13.12; C3 7.69 9.75 13.12; Si18 3.07 8.87 12.51; Si19 6.15 8.92 12.54; Si22 4.61 11.53 12.52; C47 6.15 8.86 10.66; H231 4.60 9.76 14.22; Cl232 6.16 7.06 13.56", "the saddle": "C2 4.60 9.73 13.16; C3 7.69 9.72 13.12; Si18 3.11 8.89 12.53; Si19 6.08 9.17 12.44; Si22 4.61 11.48 12.57; C47 6.16 8.87 10.63; H231 6.85 7.18 14.79; Cl232 6.16 6.49 13.96", "the path's end": "C2 4.60 9.74 13.16; C3 7.69 9.75 13.12; Si18 3.12 8.89 12.54; Si19 6.08 9.15 12.46; Si22 4.61 11.48 12.57; C47 6.16 8.86 10.64; H231 7.73 6.99 13.68; Cl232 6.46 6.78 13.94"}, "notes_on_the_results": {"doubts": ["At the saddle none of the step's own bonds is clearly forming or breaking: each is either well beyond a bond's length or little changed by the unstable mode, in which H231 moves most. So it's either a very loose saddle or that of another motion on the way, such as a group's turning. Values that rest on it are this path's, and a better path may lie lower."]}, "run_times": ["relaxations with the learned potential PET-MAD and D3(BJ) (232 atoms): 78 s on 8 vCPUs (AMD EPYC).", "search for the step's paths with the learned potential PET-MAD and D3(BJ) (232 atoms): 3,729 s on 16 vCPUs (AMD EPYC).", "r²SCAN+rVV10 relaxation in our DFT code, with the learned potential PET-MAD choosing the steps, 3 runs (230 to 232 atoms): 83 to 313 s each on 16 vCPUs (AMD EPYC, Intel Xeon).", "r²SCAN+rVV10 single point in our DFT code, with a search for lower electronic states, 7 runs (230 to 232 atoms): 180 to 409 s each on 16 vCPUs (AMD EPYC, Intel Xeon).", "r²SCAN+rVV10 search for saddles and their ends in our DFT code, with the learned potential PET-MAD choosing the steps (232 atoms): 11,334 s on 16 vCPUs (Intel Xeon).", "r²SCAN+rVV10 relaxation of a molecule in our DFT code, with the learned potential PET-MAD choosing the steps (2 atoms): 21 s on 8 vCPUs (AMD EPYC).", "r²SCAN+rVV10 single point of a molecule in our DFT code, with a search for lower electronic states (2 atoms): 23 s on 8 vCPUs (AMD EPYC).", "rev-vdW-DF2 single point of a molecule in our DFT code, with a search for lower electronic states (2 atoms): 21 s on 8 vCPUs (AMD EPYC).", "RPBE single point of a molecule in our DFT code, with a search for lower electronic states (2 atoms): 11 s on 8 vCPUs (AMD EPYC).", "HSE06-D3(BJ) single point of a molecule in our DFT code, with a search for lower electronic states (2 atoms): 19 s on 8 vCPUs (AMD EPYC).", "ωB97M-V single point of a molecule in our DFT code, with a search for lower electronic states (2 atoms): 53 s on 8 vCPUs (AMD EPYC).", "rev-vdW-DF2 single point in our DFT code, with a search for lower electronic states (232 atoms): 130 s on 16 vCPUs (AMD EPYC).", "RPBE single point in our DFT code, with a search for lower electronic states (232 atoms): 107 s on 16 vCPUs (AMD EPYC).", "HSE06-D3(BJ) single point in our DFT code, with a search for lower electronic states (232 atoms): 24 s on one H200.", "ωB97M-V single point in our DFT code, with a search for lower electronic states (232 atoms): 78 s on one H200.", "rev-vdW-DF2 single points on 3 structures in our DFT code, with a search for lower electronic states (232 atoms): 434 s on 16 vCPUs (AMD EPYC).", "RPBE single points on 3 structures in our DFT code, with a search for lower electronic states (232 atoms): 359 s on 16 vCPUs (AMD EPYC).", "HSE06-D3(BJ) single points on 3 structures in our DFT code, with a search for lower electronic states (232 atoms): 65 s on one H200.", "ωB97M-V single points on 3 structures in our DFT code, with a search for lower electronic states (232 atoms): 269 s on one H200.", "r²SCAN+rVV10 force constants by finite differences in our DFT code, 4 runs (230 to 232 atoms): 814 to 1,389 s each on 16 vCPUs (AMD EPYC).", "r²SCAN+rVV10 force constants by finite differences in our DFT code (2 atoms): 43 s on 8 vCPUs (AMD EPYC)."]}